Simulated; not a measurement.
{"formula": "NaB(OH)4", "space_group": "P2_12_12_1", "property": "electronic permittivity and Born charges", "method": {"name": "HSE06 perturbation theory, with the ions held, on the structure from r²SCAN", "program": "dft", "known_error": "In our tests of HSE06 on 19 crystals without moments, the electronic permittivity was typically 2% from the measured one, and at worst 35% too low, but no tested crystal was molecular or hydrogen-bonded."}, "notes": ["The indices and the reflectance, at normal incidence, hold well below the gap and above the vibrations, and the polarisability is by Clausius and Mossotti's relation. A single permittivity is a mean over directions, and the single index and the reflectance follow from the mean electronic permittivity. The principal indices are listed lowest first, and the birefringence is their spread.", "Tensors have x along a and y in the plane of a and b, and a Born tensor is that of the atom at its site's listed position, with a row for each direction of the field. An element's sites are numbered in the structure's order.", "The structure's stability wasn't tested in HSE06.", "The remaining notes are on the crystal's structure and ground state.", "The gap in r²SCAN is typically 20 to 30% too narrow, by our tests."], "structure": {"cell": {"a": 5.328, "b": 6.484, "c": 9.432}, "sites": [["Na", "4a", 0.0433, 0.2206, 0.2286], ["H", "4a", 0.0053, 0.7311, 0.7836], ["H", "4a", 0.1578, 0.2174, 0.9377], ["H", "4a", 0.1799, 0.8985, 1.0018], ["H", "4a", 0.2166, 0.445, 0.5932], ["B", "4a", 0.0234, 0.5092, 0.9399], ["O", "4a", 0.1025, 0.7009, 0.8699], ["O", "4a", 0.1089, 0.5157, 0.0893], ["O", "4a", 0.1341, 0.3279, 0.8681], ["O", "4a", 0.2467, 0.0108, 0.0599]], "relaxed_in": "r²SCAN", "starting_structure": "a calculated one from the Open Quantum Materials Database"}, "values": {"electronic_permittivity": 2.23, "refractive_index": 1.49, "principal_refractive_indices": [1.477, 1.494, 1.504], "birefringence": 0.026, "reflectance_below_the_gap": 0.039, "electronic_polarisability_Å3_per_formula_unit": 5.64, "electronic_permittivity_tensor": [[2.18, 0, 0], [0, 2.26, 0], [0, 0, 2.23]], "born_charges_e": [{"site": "Na", "mean": 1.08, "tensor": [[1.1, 0.01, 0], [0.02, 1.0, 0], [-0.02, -0.03, 1.14]]}, {"site": "H1", "mean": 0.61, "tensor": [[0.44, -0.16, 0.18], [-0.18, 0.39, -0.3], [0.28, -0.3, 1.01]]}, {"site": "H2", "mean": 0.55, "tensor": [[0.42, -0.2, 0.18], [-0.17, 0.75, -0.34], [0.13, -0.3, 0.49]]}, {"site": "H3", "mean": 0.54, "tensor": [[0.43, 0.2, 0.17], [0.18, 0.66, 0.25], [0.13, 0.22, 0.53]]}, {"site": "H4", "mean": 0.41, "tensor": [[0.36, 0.05, -0.07], [0.07, 0.5, -0.03], [-0.06, -0.02, 0.38]]}, {"site": "B", "mean": 2.16, "tensor": [[2.16, -0.08, 0.06], [-0.06, 2.37, 0.01], [-0.2, 0, 1.94]]}, {"site": "O1", "mean": -1.42, "tensor": [[-1.12, -0.09, -0.07], [-0.1, -1.64, 0.31], [-0.01, 0.3, -1.51]]}, {"site": "O2", "mean": -1.19, "tensor": [[-0.96, -0.01, -0.35], [0, -1.06, -0.1], [-0.23, -0.05, -1.55]]}, {"site": "O3", "mean": -1.39, "tensor": [[-1.11, 0.26, -0.09], [0.27, -1.68, -0.24], [-0.03, -0.29, -1.38]]}, {"site": "O4", "mean": -1.35, "tensor": [[-1.71, 0.03, -0.16], [0.05, -1.27, 0.08], [-0.21, 0.07, -1.07]]}]}, "measured": ["Measured on NaBO2(H2O)2 (P-1): refractive index 1.473 (at 589 nm, middle principal value).", "Measured on NaBO2(H2O)2 (P-1): refractive index 1.484 (at 589 nm, greatest principal value)."], "ground_state": {"method": "r²SCAN", "program": "dft", "energy_above_hull_meV_per_atom": 0, "magnetic_order": "none"}, "run_times": {"this_property": ["HSE06 single point (40 atoms, 8 k-points): 21 s on 16 vCPUs (Intel Xeon).", "HSE06 DFPT permittivity and Born charges with their ground state (40 atoms, 8 k-points, further k-points of its own for the field's response): 69 s on 16 vCPUs (Intel Xeon).", "Together these used 24 vCPU-minutes."]}}